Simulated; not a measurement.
{"material": "Ir(001) on GeO₂(110) (rutile structure)", "family": "metal films on oxides and halides", "design": {"metal": "Ir(001)", "substrate": "r-GeO2(110)"}, "interface": "Ir(001) on GeO₂(110) (rutile structure)", "metal_structure": "fcc", "model": "A clean film on a clean face, at 0 K. It is strained to a common cell with at least six of its atoms to a layer, and never to a smaller one or a multiple of that, even where the two lattices match, so it usually meets the face at many different sites. The work of adhesion is the work to part them, or twice the metal's surface energy if that is less. The contact angle follows from it by the Young–Dupré equation.", "method": "r²SCAN+rVV10 with PAW at 450 eV, in the DFT code. The learned potential PET-MAD searched for the face's reconstruction and the film's placing, and DFT relaxed the lowest that it found, with the ceramic's lower half held and the film's outer layers rigid. There is no dipole correction. The ceramic's surface energy is the mean for slabs of six and of seven layers, which give 1.44 and 1.45 J/m², by r²SCAN+rVV10, with its own PAW datasets and a smooth cutoff centred on 540 eV. Those two had every atom free, 0.05 eV of smearing and a dipole correction. Each material's crystal, the ceramic's surface energy, the metal's and an insulator's band edges were calculated once beforehand, and aren't among this design's timed runs. The crystals and edges are from the DFT code, and a surface energy whose method isn't given above is from the DFT code.", "check_against_measurements": {"summary": "The work of adhesion was compared with published wetting, mostly read at second hand (Harding 1970, Ogino 1973, Li 1992, Gladkikh 2015, and others). Nearly all is of liquid drops, whose works were divided by 0.78, the median ratio of the liquids' measured tensions to the calculated surface energies. On 46 pairs, changes were 0.73 J/m² off, against 0.84 for predicting none, but changes of substrate alone were no better than predicting none, and Fe, Co and Ni on silica came out about 1 J/m² too low. So the least change is supported only for a change of metal. A single contact angle, fitted to all pairs, does better, at 0.60. Pairs that reacted in the laboratory were left out, though some are allowed here, such as Ti on MgO. The angle was not scored, and the height and the barrier are unchecked. Three pairs that were found later, on Y₂O₃ and BaTiO₃, were missed by 0.4 to 0.6 J/m², and leave those figures nearly as they are. Only 16 of the listed crystals were compared, so the rest are unchecked, as are films of Sb, Bi and compounds.", "properties": {"work of adhesion": {"bar": "missed, with an error in a change of 0.73 J/m² where at most 0.45 was allowed, and 73% of signs right where 80% were needed", "least_change_taken_as_resolved": "0.8 J/m²"}}, "failed": {"a work of adhesion's change between two substrates": "an error in a change of 0.68 J/m², against a bar of 0.45 and 0.60 for predicting no change"}}, "caution": "Some of these results are doubtful; see the notes after them.", "work_of_adhesion_J_per_m2": 1.69, "work_to_part_J_per_m2": 1.69, "work_to_part_before_sides_relax_J_per_m2": 3.22, "work_to_part_by_PET_MAD_J_per_m2": 0.88, "given_back_as_sides_relax_J_per_m2": {"film": 0.04, "ceramic": 1.49}, "contact_angle_degrees": 122, "metal_surface_energy_J_per_m2": 3.55, "ceramic_surface_energy_mean_of_both_faces_J_per_m2": 1.44, "first_layer_above_highest_ceramic_atom_angstrom": 1.78, "first_layer_to_nearest_ceramic_atom": {"Ir–O": {"least_angstrom": 1.99, "mean_angstrom": 2.58, "film_atoms": 12, "film_atoms_near_the_least": 6, "near_means_within_angstrom": 0.35}, "Ir–Ge": {"least_angstrom": 2.65, "mean_angstrom": 3.23, "film_atoms": 12, "film_atoms_near_the_least": 4, "near_means_within_angstrom": 0.35}}, "in_the_top_angstrom_of_a_cell_of_the_bare_face": "1 O", "area_angstrom2": 89.2, "film_principal_strains": [0.0539, -0.0405], "angle_as_laid_between_film_shortest_in_plane_bond_and_face_shortest_repeat_degrees": 23.4, "k_mesh": [4, 2, 1], "electron_barrier_with_HSE06_edges_eV": 1.07, "ceramic_HSE06_gap_on_its_mesh_eV": 3.82, "barrier_range_over_the_middle_atoms_eV": 2.8, "barrier_definition": "The bulk's HSE06 conduction edge, lined up on the electrostatic potential at the slab's middle atoms, less the slab's r²SCAN+rVV10 Fermi level. The range is the span of those atoms' line-ups. That span is between single sites of a thin, relaxed slab, and isn't the mean's error. In 173 test designs the innermost atoms alone moved the mean by at most about 0.25 eV.", "bulk_HSE06_and_r2SCAN_edges_seconds_on_16_CPUs": 10, "structure_relaxed_by_PET_MAD": {"cell_angstrom": [[-6.219, 0.0, 0.0], [0.0, -14.343, 0.0], [0.0, 0.0, 27.41]], "elements": ["O", "O", "O", "O", "O", "Ge", "Ge", "Ge", "Ge", "Ge", "O", "O", "O", "O", "O", "O", "O", "O", "O", "O", "Ge", "Ge", "Ge", "Ge", "Ge", "O", "O", "O", "O", "O", "O", "O", "O", "O", "O", "Ge", "Ge", "Ge", "Ge", "Ge", "O", "O", "O", "O", "O", "O", "O", "O", "O", "O", "Ge", "Ge", "Ge", "Ge", "Ge", "O", "O", "O", "O", "O", "O", "O", "O", "O", "O", "Ge", "Ge", "Ge", "Ge", "Ge", "O", "O", "O", "O", "O", "O", "O", "O", "O", "O", "Ge", "Ge", "Ge", "Ge", "Ge", "O", "O", "O", "O", "O", "Ir", "Ir", "Ir", "Ir", "Ir", "Ir", "Ir", "Ir", "Ir", "Ir", "Ir", "Ir", "Ir", "Ir", "Ir", "Ir", "Ir", "Ir", "Ir", "Ir", "Ir", "Ir", "Ir", "Ir", "Ir", "Ir", "Ir", "Ir", "Ir", "Ir", "Ir", "Ir", "Ir", "Ir", "Ir", "Ir", "Ir", "Ir", "Ir", "Ir", "Ir", "Ir", "Ir", "Ir", "Ir", "Ir", "Ir", "Ir"], "positions_angstrom": [[-3.109, -11.475, 5.5], [-3.109, -8.607, 5.5], [-3.109, -5.738, 5.5], [-3.109, -2.87, 5.5], [-3.109, -0.001, 5.5], [-3.109, -10.041, 6.576], [-3.109, -7.172, 6.576], [-3.109, -4.304, 6.576], [-3.109, -1.435, 6.576], [-3.109, -12.91, 6.576], [-5.066, -10.041, 6.584], [-5.066, -7.172, 6.584], [-5.066, -4.303, 6.584], [-5.066, -1.435, 6.584], [-5.066, -12.909, 6.584], [-1.152, -10.041, 6.583], [-1.152, -7.172, 6.583], [-1.152, -4.303, 6.583], [-1.152, -1.435, 6.583], [-1.152, -12.909, 6.583], [-6.219, -11.475, 6.834], [-6.219, -8.606, 6.834], [-6.219, -5.738, 6.834], [-6.219, -2.869, 6.834], [-6.219, -0.0, 6.834], [-3.11, -11.475, 7.942], [-3.11, -8.606, 7.942], [-3.11, -5.738, 7.942], [-3.11, -2.869, 7.942], [-3.11, -0.0, 7.942], [0.0, -11.475, 8.642], [0.0, -8.606, 8.642], [0.0, -5.737, 8.642], [0.0, -2.869, 8.642], [0.0, -0.0, 8.642], [0.0, -10.04, 9.844], [0.0, -7.172, 9.844], [0.0, -4.303, 9.844], [0.0, -1.434, 9.844], [0.0, -12.909, 9.844], [-1.901, -10.04, 9.844], [-1.901, -7.172, 9.844], [-1.901, -4.303, 9.844], [-1.901, -1.434, 9.844], [-1.901, -12.909, 9.844], [-4.318, -10.04, 9.844], [-4.318, -7.172, 9.844], [-4.318, -4.303, 9.844], [-4.318, -1.434, 9.844], [-4.318, -12.909, 9.844], [-3.11, -11.474, 9.844], [-3.11, -8.606, 9.844], [-3.11, -5.737, 9.844], [-3.11, -2.869, 9.844], [-3.11, 0.0, 9.844], [-6.22, -11.469, 10.996], [-6.214, -8.583, 11.055], [-6.223, -5.76, 11.055], [-6.217, -2.874, 10.996], [-6.218, -0.0, 11.055], [-3.097, -11.479, 11.814], [-3.106, -8.584, 11.812], [-3.113, -5.756, 11.812], [-3.121, -2.861, 11.814], [-3.108, 0.002, 11.862], [-3.092, -10.033, 12.999], [-3.108, -7.17, 13.078], [-3.123, -4.307, 12.999], [-3.107, -1.433, 13.055], [-3.107, -12.908, 13.057], [-5.02, -10.017, 13.172], [-5.052, -7.17, 13.126], [-5.035, -4.327, 13.155], [-5.043, -1.396, 13.239], [-5.021, -12.934, 13.148], [-1.18, -10.011, 13.158], [-1.163, -7.17, 13.124], [-1.194, -4.321, 13.171], [-1.194, -1.404, 13.149], [-1.172, -12.943, 13.242], [-6.164, -11.493, 13.89], [-6.216, -8.657, 12.85], [-6.219, -5.684, 12.85], [-6.265, -2.85, 13.884], [-6.217, 0.002, 12.835], [-3.097, -11.449, 14.218], [-3.11, -8.606, 14.269], [-3.104, -5.732, 14.268], [-3.118, -2.89, 14.217], [-3.108, 0.002, 14.416], [-9.563, -17.322, 16.227], [-6.948, -16.141, 16.256], [-10.624, -14.906, 16.216], [-8.516, -19.76, 16.197], [-12.164, -18.543, 16.23], [-10.121, -23.263, 16.199], [-7.471, -22.118, 16.293], [-11.171, -20.909, 16.298], [-9.08, -25.704, 16.227], [-6.48, -24.482, 16.226], [-8.014, -28.118, 16.215], [-11.698, -26.885, 16.262], [-11.336, -16.695, 18.067], [-8.777, -15.539, 18.104], [-6.215, -14.341, 18.056], [-10.358, -19.105, 18.094], [-7.8, -17.959, 18.07], [-11.904, -22.714, 18.085], [-9.322, -21.51, 18.126], [-6.746, -20.31, 18.086], [-10.848, -25.063, 18.069], [-8.29, -23.916, 18.093], [-9.87, -27.482, 18.105], [-7.311, -26.326, 18.07], [-9.584, -17.328, 19.993], [-6.992, -16.133, 19.993], [-10.62, -14.938, 19.993], [-8.547, -19.719, 19.993], [-12.175, -18.523, 19.993], [-10.102, -23.304, 19.993], [-7.51, -22.109, 19.993], [-11.138, -20.914, 19.993], [-9.065, -25.695, 19.993], [-6.474, -24.5, 19.993], [-8.029, -28.086, 19.993], [-11.657, -26.89, 19.993], [-11.397, -16.73, 21.91], [-8.806, -15.535, 21.91], [-6.215, -14.34, 21.91], [-10.361, -19.121, 21.91], [-7.77, -17.926, 21.91], [-11.916, -22.707, 21.91], [-9.324, -21.512, 21.91], [-6.733, -20.316, 21.91], [-10.879, -25.097, 21.91], [-8.288, -23.902, 21.91], [-9.843, -27.488, 21.91], [-7.251, -26.293, 21.91]]}, "structure_relaxed_by_DFT": {"cell_angstrom": [[-6.219, 0.0, 0.0], [0.0, -14.343, 0.0], [0.0, 0.0, 27.41]], "elements": ["O", "O", "O", "O", "O", "Ge", "Ge", "Ge", "Ge", "Ge", "O", "O", "O", "O", "O", "O", "O", "O", "O", "O", "Ge", "Ge", "Ge", "Ge", "Ge", "O", "O", "O", "O", "O", "O", "O", "O", "O", "O", "Ge", "Ge", "Ge", "Ge", "Ge", "O", "O", "O", "O", "O", "O", "O", "O", "O", "O", "Ge", "Ge", "Ge", "Ge", "Ge", "O", "O", "O", "O", "O", "O", "O", "O", "O", "O", "Ge", "Ge", "Ge", "Ge", "Ge", "O", "O", "O", "O", "O", "O", "O", "O", "O", "O", "Ge", "Ge", "Ge", "Ge", "Ge", "O", "O", "O", "O", "O", "Ir", "Ir", "Ir", "Ir", "Ir", "Ir", "Ir", "Ir", "Ir", "Ir", "Ir", "Ir", "Ir", "Ir", "Ir", "Ir", "Ir", "Ir", "Ir", "Ir", "Ir", "Ir", "Ir", "Ir", "Ir", "Ir", "Ir", "Ir", "Ir", "Ir", "Ir", "Ir", "Ir", "Ir", "Ir", "Ir", "Ir", "Ir", "Ir", "Ir", "Ir", "Ir", "Ir", "Ir", "Ir", "Ir", "Ir", "Ir"], "positions_angstrom": [[-3.109, -11.475, 5.5], [-3.109, -8.607, 5.5], [-3.109, -5.738, 5.5], [-3.109, -2.87, 5.5], [-3.109, -0.001, 5.5], [-3.109, -10.041, 6.576], [-3.109, -7.172, 6.576], [-3.109, -4.304, 6.576], [-3.109, -1.435, 6.576], [-3.109, -12.91, 6.576], [-5.066, -10.041, 6.584], [-5.066, -7.172, 6.584], [-5.066, -4.303, 6.584], [-5.066, -1.435, 6.584], [-5.066, -12.909, 6.584], [-1.152, -10.041, 6.583], [-1.152, -7.172, 6.583], [-1.152, -4.303, 6.583], [-1.152, -1.435, 6.583], [-1.152, -12.909, 6.583], [-6.219, -11.475, 6.834], [-6.219, -8.606, 6.834], [-6.219, -5.738, 6.834], [-6.219, -2.869, 6.834], [-6.219, -0.0, 6.834], [-3.11, -11.475, 7.942], [-3.11, -8.606, 7.942], [-3.11, -5.738, 7.942], [-3.11, -2.869, 7.942], [-3.11, -0.0, 7.942], [0.0, -11.475, 8.642], [0.0, -8.606, 8.642], [0.0, -5.737, 8.642], [0.0, -2.869, 8.642], [0.0, -0.0, 8.642], [0.0, -10.04, 9.844], [0.0, -7.172, 9.844], [0.0, -4.303, 9.844], [0.0, -1.434, 9.844], [0.0, -12.909, 9.844], [-1.901, -10.04, 9.844], [-1.901, -7.172, 9.844], [-1.901, -4.303, 9.844], [-1.901, -1.434, 9.844], [-1.901, -12.909, 9.844], [-4.318, -10.04, 9.844], [-4.318, -7.172, 9.844], [-4.318, -4.303, 9.844], [-4.318, -1.434, 9.844], [-4.318, -12.909, 9.844], [-3.11, -11.474, 9.844], [-3.11, -8.606, 9.844], [-3.11, -5.737, 9.844], [-3.11, -2.869, 9.844], [-3.11, 0.0, 9.844], [-6.22, -11.472, 10.997], [-6.216, -8.587, 11.051], [-6.223, -5.758, 11.051], [-6.218, -2.871, 10.997], [-6.219, -0.0, 11.045], [-3.1, -11.485, 11.775], [-3.104, -8.586, 11.778], [-3.116, -5.762, 11.779], [-3.12, -2.862, 11.775], [-3.11, -0.002, 11.827], [-3.092, -10.037, 12.956], [-3.11, -7.174, 13.038], [-3.13, -4.312, 12.956], [-3.104, -1.434, 13.014], [-3.117, -12.914, 13.015], [-5.018, -10.03, 13.119], [-5.049, -7.171, 13.094], [-5.038, -4.315, 13.102], [-5.042, -1.405, 13.194], [-5.023, -12.934, 13.104], [-1.182, -10.034, 13.101], [-1.172, -7.178, 13.094], [-1.203, -4.319, 13.12], [-1.198, -1.414, 13.102], [-1.179, -12.944, 13.195], [-6.18, -11.489, 13.808], [-6.216, -8.657, 12.856], [-6.224, -5.692, 12.856], [-6.261, -2.859, 13.808], [-6.22, -0.003, 12.829], [-3.095, -11.455, 14.152], [-3.111, -8.616, 14.208], [-3.111, -5.734, 14.21], [-3.125, -2.893, 14.152], [-3.11, -0.003, 14.353], [-9.559, -17.315, 16.134], [-6.927, -16.14, 16.147], [-10.648, -14.916, 16.112], [-8.528, -19.751, 16.12], [-12.18, -18.537, 16.133], [-10.123, -23.277, 16.121], [-7.451, -22.113, 16.178], [-11.196, -20.912, 16.18], [-9.091, -25.711, 16.134], [-6.474, -24.49, 16.133], [-8.003, -28.112, 16.111], [-11.722, -26.886, 16.148], [-11.321, -16.694, 17.954], [-8.778, -15.539, 17.977], [-6.215, -14.342, 17.954], [-10.358, -19.11, 17.972], [-7.817, -17.958, 17.961], [-11.894, -22.709, 17.977], [-9.324, -21.513, 17.987], [-6.754, -20.318, 17.977], [-10.832, -25.069, 17.961], [-8.29, -23.916, 17.972], [-9.871, -27.488, 17.977], [-7.328, -26.334, 17.953], [-9.583, -17.329, 19.886], [-6.992, -16.134, 19.886], [-10.62, -14.939, 19.886], [-8.547, -19.72, 19.886], [-12.175, -18.524, 19.886], [-10.102, -23.306, 19.886], [-7.51, -22.11, 19.886], [-11.138, -20.915, 19.886], [-9.065, -25.696, 19.886], [-6.474, -24.501, 19.886], [-8.029, -28.087, 19.886], [-11.656, -26.891, 19.886], [-11.397, -16.732, 21.803], [-8.806, -15.536, 21.803], [-6.215, -14.341, 21.803], [-10.361, -19.122, 21.803], [-7.769, -17.927, 21.803], [-11.916, -22.708, 21.803], [-9.324, -21.513, 21.803], [-6.733, -20.317, 21.803], [-10.879, -25.098, 21.803], [-8.288, -23.903, 21.803], [-9.842, -27.489, 21.803], [-7.251, -26.294, 21.803]]}, "notes_on_the_results": {"warnings": ["The film lies on a thinner slab than the surface energy is for, and wasn't tried on a thicker one."]}, "run_times": ["search of a film's placings with PET-MAD (138 atoms): 149 s on 16 vCPUs (AMD EPYC).", "r²SCAN+rVV10 relaxation of a slab, 5 runs (48 to 138 atoms): 35 to 1,509 s each on 16 vCPUs (AMD EPYC, Intel Xeon).", "r²SCAN+rVV10 levels of a slab (138 atoms): 119 s on 16 vCPUs (AMD EPYC)."]}